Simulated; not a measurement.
{"formula": "Y2NiIr3Ga4", "space_group": "P-4m2", "property": "Bader charges", "method": {"name": "r²SCAN, with Bader's analysis of the density", "program": "our DFT code", "known_error": "In our tests on over 100 crystals, our DFT code's and VASP's mean charges of an element differed by 0.01 e in the median, and by about 0.3 e at most, in perchlorates, where our DFT code's match a calculation with all the electrons."}, "notes": ["Sites are numbered by element in the order of the structure's list, and are given only where an element's atoms differ by 0.05 e or more.", "A Bader charge is not an oxidation state: in a salt it's usually smaller, and in an alloy it also counts how the atoms share the space.", "Our own script averages the atoms' charges, and gives any maximum of the density on a bond between two like atoms of a non-metal or metalloid to those atoms.", "Electrons between the atoms, as in an electride, count as an atom's unless the density has a maximum there.", "The values leave out spin–orbit coupling."], "values": {"mean_charges_e": {"Y": 1.84, "Ni": -0.29, "Ir": -1.57, "Ga": 0.33}, "charges_of_unlike_sites_e": {"Ir1": -1.31, "Ir2": -1.7, "Ga1": 0.51, "Ga2": 0.5, "Ga3": 0.16}, "mean_basin_volumes_Å3": {"Y": 15.1, "Ni": 14.6, "Ir": 24.8, "Ga": 13.9}}, "structure": {"cell": {"a": 4.066, "c": 10.558}, "sites": [["Y", "2g", 0, 0.5, 0.2433], ["Ni", "1a", 0, 0, 0], ["Ir", "1b", 0.5, 0.5, 0], ["Ir", "2g", 0, 0.5, 0.6403], ["Ga", "1c", 0.5, 0.5, 0.5], ["Ga", "1d", 0, 0, 0.5], ["Ga", "2g", 0, 0.5, 0.8742]], "relaxed_in": "r²SCAN", "starting_structure": "a calculated one from the Alexandria database"}, "ground_state": {"method": "r²SCAN", "program": "our DFT code", "energy_above_hull_meV_per_atom": 28, "magnetic_order": "none"}, "run_times": {"this_property": ["Our DFT code, r²SCAN single point with Bader charges (10 atoms, 486 k-points): 62 s on 4 vCPUs (AMD EPYC)."]}}